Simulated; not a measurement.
{"formula": "C5H4N2O5Pb", "space_group": "P2_1/c", "property": "refractive index and optical absorption", "method": {"name": "r²SCAN+rVV10 by independent particles, moved to HSE06's gap, without excitons, local fields, phonons or spin–orbit coupling", "program": "dft", "known_error": "In our tests on 54 crystals with direct gaps over 1.2 eV, it missed the refractive index measured below the gap by 3% on average, while Abbe numbers were about a quarter too high, and absorption near the edge was often only half the measured."}, "notes": ["Local fields would lower the index and the absorption most for light polarised perpendicular to its layers. In our tests on four layered semiconductors, that index less the one within the layers was 0.2 to 0.6 too high, so a large birefringence may be half the real one, and a small one many times too small or of the wrong sign. If p, d or f levels of Pb form a band edge, spin–orbit coupling mixes them, which can brighten a weak or forbidden transition, though not one that parity forbids, and can shrink the spread between polarisations.", "The onsets share the error of HSE06's gap. In our tests on 150 semiconductors to which it gave 1 to 4 eV, HSE06 missed the measured gap by 0.3 eV on average, and was up to about 1 eV too narrow in ionic ones.", "Coordinates of k are in the reciprocal axes of the conventional cell.", "The remaining notes are on the crystal's structure and ground state.", "Another structure of this formula may hold other molecules, as an isomer does, and then isn't a form of the same compound.", "The gap in r²SCAN+rVV10 is typically 20 to 30% too narrow, by our tests."], "structure": {"cell": {"a": 6.99, "b": 16.444, "c": 6.324, "beta": 111.05}, "sites": [["Pb", "4e", 0.2238, 0.0694, 0.4686], ["C", "4e", 0.0791, 0.7486, 0.7792], ["C", "4e", 0.2373, 0.6126, 0.8464], ["C", "4e", 0.2535, 0.6299, 0.3346], ["C", "4e", 0.2556, 0.7013, 0.8458], ["C", "4e", 0.449, 0.7424, 0.9114], ["O", "4e", 0.0601, 0.5808, 0.7923], ["O", "4e", 0.2447, 0.0717, 0.0917], ["O", "4e", 0.2595, 0.5542, 0.3297], ["O", "4e", 0.3754, 0.2127, 0.526], ["O", "4e", 0.3946, 0.5674, 0.9037], ["N", "4e", 0.0723, 0.6707, 0.2719], ["N", "4e", 0.4324, 0.6738, 0.4019], ["H", "4e", 0.0693, 0.2188, 0.7739], ["H", "4e", 0.1151, 0.0824, 0.9623], ["H", "4e", 0.2867, 0.019, 0.0495], ["H", "4e", 0.4357, 0.1409, 0.072]], "relaxed_in": "r²SCAN+rVV10", "starting_structure": "a measured one from the Crystallography Open Database"}, "values": {"refractive_index_at_long_wavelengths": 1.91, "electronic_permittivity": 3.66, "refractive_index_at_589_nm": 1.97, "refractive_index_at_589_nm_by_polarisation": {"along c": 1.66, "perpendicular to the bc plane": 2.04, "along b": 2.18}, "birefringence_at_long_wavelengths": 0.452, "birefringence_at_589_nm": 0.523, "abbe_number": 20, "onset_of_direct_absorption_at_1_per_μm_eV": 3.94, "onset_above_band_gap_eV": 0.1, "onset_of_direct_absorption_at_10_per_μm_eV": 4.19, "direct_absorption_at_589_nm_per_μm": 0, "efficiency_of_an_ideal_solar_cell_0.5_μm_thick_by_direct_absorption_percent": 0.1}, "ground_state": {"method": "r²SCAN+rVV10", "program": "dft", "energy_above_hull_meV_per_atom": 95, "magnetic_order": "none"}, "notes_on_the_results": {"notes": ["Every transition is moved up by 0.80 eV, which makes the least direct gap 3.84 eV, as in HSE06. That is also its band gap.", "The transition across r²SCAN+rVV10's least direct gap, at the zone-boundary point k = (0.5, 0, 0), is forbidden or nearly so: its Kane energy 2|p|²/m is under 0.01 eV. The first transition at that point whose mean Kane energy is 1 eV or more lies 0.36 eV higher.", "Some polarisation reaches 1 per μm at 3.91 eV, and at 4.37 eV all of them do, a spread of 0.47 eV. The first polarisation lies at 45° from a and the last along c, 65° apart.", "Up to 11 eV, the mean ε₂, smoothed by 0.1 eV, has 5 peaks, of which the lowest in energy and the most prominent are 2.7 at 4.4 eV, 3.6 at 5.0 eV, 4.5 at 6.7 eV and 3.9 at 7.4 eV.", "The remaining notes are on the crystal's structure and ground state.", "Another structure of this formula, a measured one (COD 2015677) in space group P2_1/c too but with its atoms arranged differently, lies 26 meV per atom above the crystal."]}, "run_times": {"this_property": ["HSE06 single point with band energies (68 atoms, 10 k-points, bands at 7 k-points): 19 s on 32 vCPUs (AMD EPYC).", "r²SCAN+rVV10 single point with independent-particle optics (68 atoms, 24 k-points, 12-point k-mesh for the optics, 320 bands, k·p interpolation between the k-points): 53 s on 16 vCPUs (AMD EPYC).", "r²SCAN+rVV10 single point with independent-particle optics (68 atoms, 24 k-points, 1 k-point for the optics, 95 empty bands): 40 s on 16 vCPUs (AMD EPYC).", "Together these used 35 vCPU-minutes."]}}